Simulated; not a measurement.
{"formula": "BaRuIrO6", "space_group": "P312", "property": "phonon spectrum", "method": {"name": "harmonic phonons by finite displacements in r²SCAN", "program": "The DFT code for the forces and phonopy 4.13 for the dynamical matrices, with our own scripts for the force constants, their interpolation and the sums", "known_error": "In our tests of r²SCAN on magnetic insulators, mostly with a U, the highest optical frequency at Γ, without any longitudinal shift, was typically 1% from the measured one and at worst 35% (17 crystals), and the entropy, which lacks the spins' part, up to 22% too low (4). Those tests had phonopy's usual interpolation, and not this one, which hasn't been tested against measurement. It's least sure for the softest sound waves, which it can make too stiff or too soft, and so for the displacements, above all in layers, chains or molecules."}, "notes": ["The force constants are from frozen waves at 4 distinct wavevectors, on a superlattice that is at least 10 Å across.", "The LO–TO splitting is from Born charges and ε∞ found by perturbation theory with PBEsol+U, on the crystal as relaxed in PBEsol+U, with a U of 2.5 eV on Ir and 3.5 eV on Ru, so the longitudinal modes and the highest frequency are less sure than the rest.", "The sums over the modes are given whether or not the crystal survives to each temperature, and leave out anharmonicity, thermal expansion and the spins' part.", "An instability between the calculated wavevectors could be missed, as could a weak one to a uniform strain.", "The Debye temperature is that of a Debye spectrum with the same mean frequency, and can lie far from the usual one, which rests on the sound waves.", "The values leave out spin–orbit coupling.", "The remaining notes are on the crystal's structure and ground state.", "The magnetic orders were compared without spin–orbit coupling, which is strong on Ru and Ir, and can change which is lowest.", "r²SCAN can choose the wrong magnetic order, or give one to a crystal that really has none."], "caution": "The crystal's structure or ground state is in some doubt; see the notes after the results.", "values": {"has_imaginary_modes": false, "highest_frequency_cm-1": 664, "optical_frequencies_at_gamma_cm-1": [88, 88, 97, 189, 216, 216, 225, 301, 301, 307, 313, 313, 478, 478, 509, 509, 513, 544, 544, 548, 578, 578, 628, 664], "frequencies_at_zone_boundary_cm-1": {"L": [30, 66, 77, 96, 102, 114, 172, 199, 213, 240, 257, 266, 266, 343, 346, 478, 484, 506, 531, 540, 546, 563, 574, 590, 594, 624, 635], "M": [48, 58, 82, 92, 97, 109, 172, 204, 216, 247, 255, 264, 270, 339, 342, 478, 484, 511, 520, 525, 538, 564, 571, 593, 621, 625, 637], "A": [50, 50, 74, 74, 77, 135, 190, 205, 205, 236, 297, 307, 307, 312, 312, 495, 495, 507, 507, 521, 544, 544, 564, 564, 627, 629, 654]}, "dispersion_cm-1": {"(ζ, 0, 0)": {"ζ = 0": [0, 0, 0, 88, 94, 97, 189, 216, 216, 225, 301, 307, 307, 313, 313, 478, 489, 509, 513, 513, 544, 548, 577, 578, 619, 628, 664], "ζ = 1/4*": [27, 50, 80, 82, 97, 117, 158, 210, 213, 238, 281, 287, 287, 328, 330, 487, 497, 499, 510, 522, 540, 555, 575, 581, 621, 632, 646], "ζ = 1/2": [48, 58, 82, 92, 97, 109, 172, 204, 216, 247, 255, 264, 270, 339, 342, 478, 484, 511, 520, 525, 538, 564, 571, 593, 621, 625, 637]}, "(ζ, ζ, 0)": {"ζ = 0": [0, 0, 0, 88, 94, 97, 189, 216, 216, 225, 301, 307, 307, 313, 313, 478, 489, 509, 513, 513, 544, 548, 577, 578, 619, 628, 664], "ζ = 1/3*": [61, 70, 91, 96, 97, 98, 178, 185, 205, 244, 266, 276, 281, 316, 352, 455, 507, 513, 515, 531, 534, 557, 588, 602, 602, 623, 637], "ζ = 1/2": [48, 58, 82, 92, 97, 109, 172, 204, 216, 247, 255, 264, 270, 339, 342, 478, 484, 511, 520, 525, 538, 564, 571, 593, 621, 625, 637]}, "(0, 0, ζ)": {"ζ = 0": [0, 0, 0, 88, 88, 129, 189, 216, 216, 232, 301, 301, 307, 313, 313, 478, 478, 509, 509, 521, 544, 544, 578, 578, 610, 628, 664], "ζ = 1/4*": [32, 32, 53, 83, 83, 133, 190, 210, 211, 233, 303, 303, 305, 312, 313, 485, 487, 508, 508, 521, 544, 544, 571, 572, 618, 627, 660], "ζ = 1/2": [50, 50, 74, 74, 77, 135, 190, 205, 205, 236, 297, 307, 307, 312, 312, 495, 495, 507, 507, 521, 544, 544, 564, 564, 627, 629, 654]}}, "density_of_states": {"bin_width_cm-1": 40, "percent_of_modes": [1, 10, 9, 3, 4, 7, 9, 5, 7, 0, 0, 2, 11, 11, 9, 9, 1]}, "mean_frequency_cm-1": 351, "mean_frequency_by_element_cm-1": {"Ba": 86, "Ru": 264, "Ir": 192, "O": 436}, "debye_temperature_of_the_mean_frequency_K": 673, "widest_gap_cm-1": 98, "branch_groups": [{"branches": 15, "range_cm-1": [0, 357], "kinetic_energy_percent": {"O": 45, "Ba": 20, "Ir": 18, "Ru": 17}}, {"branches": 12, "range_cm-1": [455, 664], "kinetic_energy_percent": {"O": 93}}], "zero_point_energy_meV_per_atom": 65.2, "vibrational_free_energy_meV_per_atom": {"50 K": 65, "100 K": 62, "200 K": 51, "298 K": 33, "600 K": -59, "1000 K": -237}, "vibrational_entropy_J_per_K_mol_atoms": {"50 K": 2.4, "100 K": 6.6, "200 K": 14.5, "298 K": 21.4, "600 K": 36.4, "1000 K": 48.5}, "isochoric_heat_capacity_J_per_K_mol_atoms": {"50 K": 4.1, "100 K": 8.3, "200 K": 15.1, "298 K": 19.1, "600 K": 23.1, "1000 K": 24.3}, "isochoric_specific_heat_at_298_K_J_per_g_K": 0.326, "mean_on_site_force_constant_N_per_m": {"Ba": 70, "Ru": 557, "Ir": 671, "O": 205}, "rms_displacement_along_one_axis_at_298_K_Å": {"Ba": 0.1, "Ru": 0.075, "Ir": 0.074, "O": 0.1}, "rms_displacement_along_one_axis_at_0_K_Å": {"Ba": 0.04, "Ru": 0.032, "Ir": 0.029, "O": 0.058}, "rms_displacement_by_axis_at_298_K_Å": {"Ba": {"c": 0.085, "perpendicular to c": 0.107}, "Ru": {"c": 0.085, "perpendicular to c": 0.07}, "Ir": {"c": 0.083, "perpendicular to c": 0.069}, "O": {"c": 0.106, "perpendicular to c": 0.096}}}, "structure": {"cell": {"a": 5.289, "c": 5.586}, "sites": [["Ba", "1a", 0, 0, 0], ["Ru", "1d", "1/3", "2/3", 0.5], ["Ir", "1f", "2/3", "1/3", 0.5], ["O", "6l", 0.0018, 0.3897, 0.6896]], "relaxed_in": "r²SCAN", "starting_structure": "a calculated one from the Alexandria database"}, "ground_state": {"method": "r²SCAN", "program": "dft", "energy_above_hull_meV_per_atom": 14, "magnetic_order": "antiferromagnetic"}, "notes_on_the_results": {"notes": ["For the interpolation, each force constant, apart from the dipoles' part, which is summed by Ewald's method, is shared among its pair's periodic images, with weights that fall as the seventh power of their distance, and the shares are then adjusted to meet Born and Huang's conditions of rotational invariance and zero stress. That leaves the modes at the superlattice's own wavevectors as they were calculated.", "The optical frequencies at Γ are without the shift of the longitudinal modes, which takes none above the highest.", "The zone's boundary is listed only where a wave doubles the cell. The softest mode there has 37% of its kinetic energy on Ba, 29% on Ir, 19% on O and 15% on Ru, and moves the atoms mostly perpendicular to c.", "The forces are those of its calculated antiferromagnetic order at 0 K.", "The dispersion's lines are in the reciprocal axes of the conventional cell, and run from Γ up to the wave that doubles the primitive cell. A point with * is interpolated, which is least sure for the lowest branches, and can make a real mode imaginary, or an imaginary one real. At ζ = 0 the longitudinal modes have their shift for that direction.", "The remaining notes are on the crystal's structure and ground state.", "Without a U, the gap in r²SCAN of a compound with moments on an open d shell can be several times too narrow."]}, "run_times": {"this_property": ["r²SCAN single point, 47 runs (spin-polarised): from 19 s (18 atoms, 256 k-points) to 2.0 min (36 atoms, 128 k-points) on 16 vCPUs, summing to 52 min.", "PBEsol+U single point, 6 runs (18 atoms, spin-polarised): from 11 s (32 k-points, light settings) to 37 s (192 k-points) on 4 vCPUs (AMD EPYC), summing to 2.0 min.", "PBEsol+U search for the lowest filling of the orbitals, 2 runs (18 atoms, 12 k-points, spin-polarised, light settings): 9 to 26 s each on 4 vCPUs (AMD EPYC).", "PBEsol+U relaxation (18 atoms, 75 k-points, spin-polarised, 6 steps): 8 s on 16 vCPUs (AMD EPYC).", "PBEsol+U single point with band energies, 3 runs (18 atoms, 196 k-points, spin-polarised): from 15 s (bands at 12 k-points) to 30 s (bands at 70 k-points) on 16 vCPUs (AMD EPYC), summing to 62 s.", "PBEsol+U DFPT permittivity and Born charges with their ground state (18 atoms, 196 k-points, further k-points of its own for the field's response, spin-polarised): 67 s on 16 vCPUs (AMD EPYC).", "phonopy, phonon spectrum and thermal properties from given force constants (9 atoms): 4 s on 4 vCPUs (AMD EPYC).", "phonopy, phonon spectrum and thermal properties from given force constants (9 atoms): 32 s on 1 vCPU (Intel Xeon).", "phonopy, phonon density of states from given force constants (9 atoms): 12 s on 1 vCPU (Intel Xeon).", "phonopy, phonon dispersion from given force constants (9 atoms): 1 s on 1 vCPU (Intel Xeon).", "Together these used 15 vCPU-hours."]}}